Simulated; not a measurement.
{"capacitor": "A film of tetragonal (P4mm) PbZr₀.₅Ti₀.₅O₃ (001), 17 cation planes thick, ending in (Zr,Ti)O₂, at the polar bulk's lattice, between SrO-ended SrRuO₃(001) electrodes", "model": "It's a periodic stack at 0 K, which starts as one domain with abrupt, coherent interfaces, though the search may move their outermost anions. One slab of the electrode joins the film's top to the next image's bottom, which shorts the capacitor. The cell's area is 31.8 Å², each plane has 2 of the film's cations, and the electrodes are strained onto it. The alloy is one ordered arrangement, with the same composition in every layer, so its gap can differ from a random alloy's. All but three planes at each face of the film move sideways as one, so in its middle the octahedra can't tilt, nor the film polarise in its plane. Each electrode is centred on the fourfold axis of a simple perovskite's cell, and the stack is held to whatever symmetry it has.", "method": "Plane-wave PAW DFT in VASP 6.6.1 at 520 eV, with 3 irreducible k-points, Gaussian smearing of 0.15 eV and no spin. For each face the learned potential PET-MAD proposed structures, from the registries that keep a simple perovskite's fourfold axis, at one orientation of the electrode. The whole stack's atoms and its third cell vector were then relaxed in r²SCAN+rVV10, with PET-MAD proposing the steps. Every other method is a single point on that structure. A barrier is the distance from the Fermi level to the film's band edge, extrapolated to its outermost cations along the straight line of the electrostatic potential at its middle's atoms, whose slope is the field. In a polar (001) fluorite that line is fitted with a tail from each face, which falls to 31% a plane, so its field is the one that the middle would have without the faces' distortions. r²SCAN+rVV10's edges are those of a crystal that repeats the film's middle, on a Γ-centred mesh and without spin–orbit coupling. Each other method's edges are those, moved by its difference from r²SCAN+rVV10 in the bulk. r²SCAN+rVV10, PBEsol, LDA and RPBE, whose gaps are too small, are each self-consistent in the whole stack, as is TASK, whose gap is wider. The values with HSE06's edges keep r²SCAN+rVV10's potential and Fermi level in the stack. HSE06's shift of the bulk's edges is calculated with the PAW file Pb_d, and everything else with Pb_d_GW. The polarisation is the Berry phase of the crystal that repeats the middle, and the displacement field adds the electrons' response to the film's field, by PBEsol's optical permittivity. A layer's offset is null where it lacks a fifth or more of the bulk's anions. A contact is a pair within 1.2 times the sum of its covalent radii, and isn't a bond where anions lie between two metals.", "known_errors": "These ideal interfaces miss our marks against measured ones, which are rough, oxidised and full of defects. Our 52 barriers with HSE06's edges are a mean of 0.6 eV (28%) off, counting three that we couldn't calculate as wholly wrong, and their changes between electrodes 0.47 eV (94%), with 71% of signs right. In GaN the Fermi level always came out too near the valence band, by up to 1.2 eV. In our own tests, HSE06 in the whole stack differed from its edges alone by a mean of 0.15 eV, and by up to 0.7 (25%). An electrode twice as thick moved two stacks' barriers by up to 0.07 eV (3%), and Quantum ESPRESSO matched VASP's PBEsol barriers to a mean of 0.01 eV (under 1%). The barriers' changes on switching also miss our mark. Eight are a mean of 0.7 eV (130%) from measured ones, which is worse than guessing no change. SrRuO₃'s screening length on BaTiO₃ is 2.1 and 3.4 times two measured ones. An electrode twice as thick moved two stacks' changes by 0.05 eV (14 and 10%). Faces of nearly the same energy can have very different barriers, and the search can miss a lower one. Between HfO₂, Hf₀.₅Zr₀.₅O₂ and ZrO₂ on one electrode, beyond the usual shift between those films, 30% of the barriers differed by over 0.25 eV (14% of their mean), and the worst by 2.5 eV, which can reverse the change on switching. So such a difference may come from the face that was found, and not from the film or electrode.", "numerical_checks": "The relaxation took 37 DFT points, and left a largest force of 0.021 eV/Å. A single point with spin ended with moments of up to 1.69 µB, on Ru, and an energy 1.774 eV a cell lower. A finer k-mesh moves PBEsol's barriers by up to 0.014 eV (0.6% of its gap), and the voltage across the film from -1.822 to -1.811 V (by 1%). Spin moves r²SCAN+rVV10's barriers by up to 0.195 eV (7.0% of its gap), and the voltage across the film from -2.061 to -2.400 V (by 16%).", "doubts": ["Some of these results are doubtful; see the notes after them."], "the_film's_bulk": {"lattice": "stress-free", "atoms_in_its_cell": 10, "that_cell's_r²SCAN+rVV10_edges_A": [5.64, 5.64, 4.257], "angles_deg": [90.0, 90.0, 90.0], "gaps_eV": {"r²SCAN+rVV10": 2.8, "PBEsol": 2.39, "LDA": 2.34, "RPBE": 2.49, "TASK": 3.41, "HSE06": 3.51}, "the_polar_phase's_r²SCAN+rVV10_polarisation_across_the_film_uC_per_cm2": 84.5, "its_PBEsol_optical_permittivity": 6.25}, "the_electrodes": {"crystal": "cubic perovskite SrRuO₃", "face": "SrO-ended SrRuO₃(001)", "r²SCAN+rVV10_bulk_a_b_c_A": [3.919, 3.919, 3.919], "principal_strains_to_fit_the_film_percent": [1.7, 1.7], "atomic_planes": 7, "atoms_in_its_first_plane": {"O": 2, "Sr": 2}}, "on_switching": {"about": "The downward state is the upward one inverted. Each electrode keeps one registry in both polarities, but its bonding can change. The effective screening length is ε₀ times the barrier's change over the displacement field's, and is negative where that bonding outweighs the imperfect screening.", "either_electrode": {"electron_barrier_with_the_polarisation_pointing_away_less_towards_it_eV": {"r²SCAN+rVV10": 2.06, "PBEsol": 1.82, "LDA": 1.82, "RPBE": 1.86, "TASK": 2.32, "the_methods_agree_in_sign": "yes", "PBEsol_on_a_finer_k-mesh": 1.81, "r²SCAN+rVV10_with_spin": 2.4}, "r²SCAN+rVV10_effective_screening_length_A": 0.143}}, "polarised_upwards": {"outcome": "It stays polar, with 80% of the bulk's polarisation across its middle.", "between_the_outermost_cation_planes_A": 33.55, "barriers_at_the_bottom_and_top_eV": {"HSE06's edges on r²SCAN+rVV10's line-up": {"for_electrons": [2.53, 0.47], "for_holes": [1.01, 3.08]}, "r²SCAN+rVV10": {"for_electrons": [2.23, 0.17], "for_holes": [0.61, 2.67]}, "PBEsol": {"for_electrons": [1.81, -0.02], "for_holes": [0.62, 2.45]}, "LDA": {"for_electrons": [1.75, -0.06], "for_holes": [0.62, 2.44]}, "RPBE": {"for_electrons": [1.9, 0.04], "for_holes": [0.63, 2.49]}, "TASK": {"for_electrons": [2.62, 0.29], "for_holes": [0.82, 3.15]}, "PBEsol_on_a_finer_k-mesh": {"for_electrons": [1.81, 0.0], "for_holes": [0.62, 2.43]}, "r²SCAN+rVV10_with_spin": {"for_electrons": [2.37, -0.03], "for_holes": [0.47, 2.87]}}, "upward_field_in_the_film_MV_per_cm": {"r²SCAN+rVV10": -6.1, "PBEsol": -5.4, "LDA": -5.4, "RPBE": -5.5, "TASK": -6.9}, "r²SCAN+rVV10_in_the_middle": {"upward_polarisation_of_its_structure_at_no_field_uC_per_cm2": 67.4, "upward_displacement_field_uC_per_cm2": 64.0, "strain_across_the_film_percent": -1.5}, "r²SCAN+rVV10_cation_planes_from_the_bottom": {"height_A": [0.0, 2.25, 4.18, 6.45, 8.37, 10.65, 12.57, 14.84, 16.77, 19.04, 20.96, 23.23, 25.16, 27.43, 29.35, 31.63, 33.55], "cations'_offset_above_their_layer's_anions_A": [0.32, 0.35, 0.28, 0.36, 0.28, 0.37, 0.28, 0.37, 0.28, 0.37, 0.28, 0.37, 0.28, 0.37, 0.28, 0.37, 0.25], "that_offset_in_the_bulk_A": [0.36, 0.48, 0.36, 0.48, 0.36, 0.48, 0.36, 0.48, 0.36, 0.48, 0.36, 0.48, 0.36, 0.48, 0.36, 0.48, 0.36], "states_at_the_Fermi_level_per_eV_and_cation": [0.014, 0.0017, 0.00021, 4.5e-05, 5.7e-06, 2e-06, 2.6e-07, 1.7e-07, 1.6e-07, 5.7e-08, 1.8e-06, 1.5e-06, 3.7e-05, 4.8e-05, 0.0011, 0.0021, 0.052], "cations'_mean_Bader_charge_e": [2.46, 1.41, 2.47, 1.41, 2.47, 1.41, 2.47, 1.41, 2.47, 1.41, 2.47, 1.41, 2.47, 1.41, 2.47, 1.4, 2.44]}, "r²SCAN+rVV10_interfaces": {"bottom": {"outermost_cations_to_the_electrode's_first_plane_A": 2.12, "that_plane's_buckling_A": 0.28, "outermost_non-metals'_heights_beyond_those_cations_A": {"O": [0.32, 0.32, 0.32, 0.32]}, "contacts_from_the_film_to_the_electrode": [{"pair": "Zr–O", "per_nm2": 3.1, "shortest_and_mean_A": [2.21, 2.21]}, {"pair": "Ti–O", "per_nm2": 3.1, "shortest_and_mean_A": [2.31, 2.31]}, {"pair": "O–Sr", "per_nm2": 25.2, "shortest_and_mean_A": [2.6, 2.6]}, {"pair": "Zr–Sr", "per_nm2": 12.6, "shortest_and_mean_A": [3.43, 3.43]}, {"pair": "Ti–Sr", "per_nm2": 12.6, "shortest_and_mean_A": [3.47, 3.47]}], "Bader_charge_of_the_electrode's_nearer_half_e_per_nm2": 2.58, "outermost_non-metals'_mean_Bader_charges_e": {"O": -1.33}, "search": "Of 4 structures relaxed on PET-MAD, no other was distinct and low enough to try in DFT."}, "top": {"outermost_cations_to_the_electrode's_first_plane_A": 2.07, "that_plane's_buckling_A": 0.43, "outermost_non-metals'_heights_beyond_those_cations_A": {"O": [-0.25, -0.25, -0.25, -0.25]}, "contacts_from_the_film_to_the_electrode": [{"pair": "Ti–O", "per_nm2": 3.1, "shortest_and_mean_A": [1.79, 1.79]}, {"pair": "Zr–O", "per_nm2": 3.1, "shortest_and_mean_A": [1.96, 1.96]}, {"pair": "Ti–Sr", "per_nm2": 12.6, "shortest_and_mean_A": [3.59, 3.59]}, {"pair": "Zr–Sr", "per_nm2": 12.6, "shortest_and_mean_A": [3.64, 3.64]}], "Bader_charge_of_the_electrode's_nearer_half_e_per_nm2": -0.83, "outermost_non-metals'_mean_Bader_charges_e": {"O": -1.32}, "search": "Of 4 structures relaxed on PET-MAD, no other was distinct and low enough to try in DFT."}}, "r²SCAN+rVV10_structure": {"formula": "Ti9O72Zr9Pb16Sr8Ru6", "cell_A": [[5.64, 0.0, 0.0], [0.0, 5.64, 0.0], [0.0, 0.0, 49.313]], "only_these_atoms_are_printed": "those from 0.7 Å inside the outermost cations' planes to 3.7 Å outside", "atoms_x_y_z_A": "O 5.64 2.82 -2.28; O 2.82 0.00 -2.24; Sr 5.64 0.00 -1.99; Sr 2.82 2.82 -1.99; O 1.36 4.18 -0.32; O 1.36 1.46 -0.32; O 4.28 1.46 -0.32; O 4.28 4.18 -0.32; Zr 2.82 0.00 -0.03; Ti 5.64 2.82 0.03; O 1.36 4.18 33.30; O 1.36 1.46 33.30; O 4.28 1.46 33.30; O 4.28 4.18 33.30; Zr 2.82 0.00 33.50; Ti 5.64 2.82 33.59; O 5.64 2.82 35.38; O 2.82 0.00 35.46; Sr 5.64 0.00 35.80; Sr 2.82 2.82 35.80"}}, "notes_on_the_results": {"doubts": ["In this stack, spin moves r²SCAN+rVV10's barriers by up to 0.195 eV (7.0% of its gap), and the voltage across the film from -2.061 to -2.400 V (by 16%).", "In this stack, in r²SCAN+rVV10 a band edge at a face is within 0.3 eV of the Fermi level or past it, so carriers may spill into the film and screen it more than they would with the true gap."]}, "run_times": ["r²SCAN+rVV10 relaxation of the film's bulk crystal in VASP (10 atoms): 1,257 s on 32 vCPUs (AMD EPYC).", "r²SCAN+rVV10, PBEsol, LDA, RPBE, TASK band edges of the film's bulk crystal in VASP (10 atoms): 85 s on 32 vCPUs (Intel Xeon).", "r²SCAN+rVV10, HSE06 band edges of the film's bulk crystal in VASP (10 atoms): 693 s on 32 vCPUs (Intel Xeon).", "r²SCAN+rVV10 Berry phases and PBEsol optical permittivity of the film's bulk crystal in VASP (10 atoms): 936 s on 32 vCPUs (AMD EPYC).", "r²SCAN+rVV10 relaxation of an electrode's bulk crystal in VASP (5 atoms): 482 s on 16 vCPUs (AMD EPYC).", "search for an interface's structure with the learned potential PET-MAD, 2 runs (70 atoms): 47 to 63 s each on 8 vCPUs (AMD EPYC).", "first relaxation of a capacitor with the learned potential PET-MAD (120 atoms): 15 s on 8 vCPUs (AMD EPYC).", "r²SCAN+rVV10 relaxation of a capacitor in VASP, with steps from PET-MAD, 3 runs (120 atoms): 3,194 to 5,718 s each on 32 vCPUs (AMD EPYC).", "r²SCAN+rVV10 single point of a capacitor in VASP, with Bader charges by critic2 (120 atoms): 1,168 s on 32 vCPUs (Intel Xeon).", "PBEsol, LDA, RPBE single points of a capacitor in VASP (120 atoms): 1,702 s on 32 vCPUs (AMD EPYC).", "PBEsol single point of a capacitor in VASP (120 atoms): 986 s on 32 vCPUs (Intel Xeon).", "r²SCAN+rVV10 single point of a capacitor with spin in VASP (120 atoms): 2,439 s on 32 vCPUs (AMD EPYC).", "TASK single point of a capacitor in VASP (120 atoms): 1,001 s on 32 vCPUs (Intel Xeon).", "r²SCAN+rVV10 band edges and Berry phase of a crystal that repeats the film's middle in VASP (10 atoms): 81 s on 32 vCPUs (Intel Xeon)."]}